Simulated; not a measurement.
{"fragment": "CoHCl", "formula": "CoHCl", "face": "Co(0001)", "about": "Part of a network of reactions for the thermal atomic layer deposition of Co on itself. The slab was cut from the crystal at rev-vdW-DF2's lattice (a = 2.478, c = 4.003 Å), and is 6.0 Å thick, with its lowest 50% of atoms held. It's a magnet in rev-vdW-DF2, with up to 1.7 μB on an atom, and the learned potentials that proposed its structures take no spin. In rev-vdW-DF2's tests of this slab with Cl, CO and an adatom, a finer k-mesh than the energies' moved an energy of adsorption by up to 0.02 eV (1.2%), a wider cell (where the site was the same) by 0.01 eV (0.7%), and more held layers by 0.02 eV (0.9%), where the percentages are of those energies' mean size. r²SCAN+rVV10 makes the clean slab a stronger magnet than rev-vdW-DF2 does (1.80 μB an atom against 1.67), and can stand apart on it: counted from CH₄ and H₂, it puts a C atom 0.67 eV higher, against at most 0.13 on the pure metals without spin.", "method": "Plane-wave PAW DFT. rev-vdW-DF2 made the structures and vibrations, from starts that learned potentials proposed, and r²SCAN+rVV10, optB88-vdW and RPBE are single points on those structures. optB88-vdW is close kin to rev-vdW-DF2, so their agreement shows little, and RPBE has no dispersion, so it binds large fragments too weakly. A star marks what is adsorbed. Each fragment is alone in its cell on a clean face, where a film that grows is crowded and rough. Energies are electronic, with no zero-point energy unless they say so. The slab is Co64, with its lowest 32 atoms held, in a cell of 0.85 nm² by 22.5 Å, with a dipole correction. Its k-mesh is 2×2 shifted for structures and 3×3 shifted for energies, which are extrapolated from a Gaussian smearing of 0.2 eV. Each energy had a search for lower electronic states. rev-vdW-DF2's also tested for a magnet, and the other methods have spin only where it found one. Free molecules and solids were relaxed in rev-vdW-DF2 too, in cells and meshes of their own, and each method has one cutoff for them and the slab. Atoms count as bonded within 1.22 times the sum of their covalent radii plus 0.1 Å, and hollows of different stacking aren't told apart. Wavenumbers are with the slab held still, so by the reduced mass the stretch of a bond to one of its atoms is too low, by up to about half where that atom is much the lighter.", "search": "The learned potential PET-MAD relaxed 40 starts, which were made by docking it at random sites. It then tried 16 changes to the lowest. Another learned potential relaxed 96 more starts. DFT relaxed 5 of the proposed structures.", "known_errors": ["Against 9 binding energies of H, O and small molecules on Ru, Rh and Ir, derived from measurements, the mean absolute error was 0.33 eV (29% of the mean size) in rev-vdW-DF2, 0.49 (43%) in r²SCAN+rVV10, 0.33 (29%) in optB88-vdW and 0.29 (25%) in RPBE. In rev-vdW-DF2, all of them were too strong. RPBE's error is mostly that of NH₃ and two alkanes, which it binds too weakly or not at all. In rev-vdW-DF2, 7 differences between them of over 0.2 eV (0.61 on average) were 25% off, and 100% had the right sign. So rev-vdW-DF2 missed our pass mark (0.2 eV and 25%, with differences under 50% off and 85% right in sign). Trends between faces are barely tested. No measured case had a halogen, a precursor or a large ligand, or was on Mo or a compound.", "In all 26 whole reactions that were checked against tabulated enthalpies (of metal halides, carbonyls and RuO₄), all four methods put the way from the gaseous precursor to the film too far uphill, by a mean 1.6 to 1.9 eV a molecule (47% to 57% of the mean size). Their spread doesn't show this error, and how it's shared among the steps is unknown.", "A random 75 early fragments were searched again, about three times as hard and from another seed. In rev-vdW-DF2 that found a state over 0.1 eV lower (3% of a mean formation energy) in 6 of them, by at most 0.8 eV. The larger ones among them had had about 50 to 65 starts on PET-MAD, where later ones have 112."], "first_starts_that_became_something_else_on_PET-MAD": {"Co* + Cl* + H*": 1}, "formation_energy_eV": {"reaction": "Co(solid) + HCl(g) → CoHCl*", "rev-vdW-DF2": -0.84, "r²SCAN+rVV10": -1.01, "optB88-vdW": -0.91, "RPBE": -0.33, "range": "0.68 eV, 88% of their mean size (0.17 eV without RPBE)", "signs": "agree"}, "in_rev-vdW-DF2": {"bonded": "Co to 3 Co; Cl to 1 Co; H to 1 Co", "bonds_to_the_slab_Å": {"Co1–Co(s)": [2.23, 2.24, 2.51], "Cl2–Co(s)": [2.36], "H3–Co(s)": [1.66]}, "own_bonds_Å": {"Co1–Cl2": 2.19, "Co1–H3": 1.62}, "bader_charge_e": -0.42, "bader_charges_e": {"Co1": 0.39, "Cl2": -0.52, "H3": -0.28}, "work_function_eV": {"clean": 5.21, "with_it": 5.14}, "d_band_centre_of_the_bonded_atoms_when_clean_eV": -1.39, "moment_of_the_cell_μB": {"clean": 106.89, "with_it": 108.34}, "largest_move_of_a_slab_atom_Å": 0.15, "wavenumbers_cm-1": "47 63 124 154 217 301 310 1238 1313", "poses_and_their_eV_above_it_on_the_structures_mesh": [["Co to 3 Co; Cl to 1 Co; H to 1 Co", 0.0], ["Co to 3 Co; Cl to 1 Co; H to 1 Co", 0.02], ["Co to 3 Co; Cl to 2 Co; H to 2 Co", 0.07], ["Co to 4 Co; Cl to 1 Co; H to 1 Co", 0.07]], "structure_Å": "Co1 0.00 0.00 1.75; Cl2 -1.79 1.04 2.49; H3 1.41 -0.81 1.74; Co(s) -0.87 -1.03 -0.04; Co(s) 1.65 -0.95 0.11; Co(s) 0.46 1.27 -0.04; Co(s) -2.06 1.19 0.15"}, "run_times": ["a search for a fragment's poses with the learned potential PET-MAD (67 atoms): 144 s on 16 vCPUs (AMD EPYC).", "relaxations with a learned potential, and not DFT (67 atoms): 14 s on one shared H100.", "rev-vdW-DF2 relaxation of a slab, 6 runs (64 to 67 atoms): 82 to 823 s each on 16 vCPUs (AMD EPYC, Intel Xeon).", "rev-vdW-DF2 single point on a slab, with a search for lower electronic states, 4 runs (64 to 67 atoms): 138 to 330 s each on 16 vCPUs (AMD EPYC, Intel Xeon).", "r²SCAN+rVV10 single point on a slab, with a search for lower electronic states, 2 runs (64 to 67 atoms): 241 to 442 s each on 16 vCPUs (AMD EPYC).", "optB88-vdW single point on a slab, with a search for lower electronic states, 2 runs (64 to 67 atoms): 192 to 277 s each on 16 vCPUs (Intel Xeon).", "RPBE single point on a slab, with a search for lower electronic states, 2 runs (64 to 67 atoms): 103 to 124 s each on 16 vCPUs (AMD EPYC).", "rev-vdW-DF2 force constants of an adsorbate by finite differences in the DFT code (67 atoms): 342 s on 16 vCPUs (AMD EPYC)."]}